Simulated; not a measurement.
{"formula": "Ca2PdGa3", "space_group": "Cm", "property": "optical response and colour of a metal", "method": {"name": "r²SCAN", "program": "dft", "known_error": "In our tests on 21 metals, its reflectance near 633 nm missed the measured one by 4 percentage points in the median, but by 19 to 28 in copper, TiN and AuAl₂, and in an earlier test by 38 in VN."}, "notes": ["The spectrum is that of independent particles, without local fields or spin–orbit coupling. The free electrons' damping isn't calculated, but taken as 0.1 eV. The transitions between bands are smeared by 0.1 eV, and their lifetimes, which would smooth peaks and dips, are left out.", "A reflectance is a flat surface's at normal incidence, and the colour is that of its mirror reflection in daylight. They and ε are means over polarisations. The film is free-standing and has that mean ε, and the sunlight is AM1.5G. The sphere is far smaller than the wavelength, and a value for a range is a mean over photon energy.", "The lowest plasmon is taken as the first energy at which ε₁ rises through zero with an ε₂ under 2, or under 5 if that zero is sharp. The strongest peak of energy loss can lie far higher. Over 8 eV ε₁ often grazes zero, so the plasmon can be many eV wide, and another zero could have counted. Its energy hasn't been tested against measurement."], "values": {"unscreened_plasma_energy_of_free_electrons_eV": 4.0, "least_unscreened_plasma_energy_over_polarisations_eV": 2.92, "polarisation_of_plasmon_and_onset": "in the direction in which the crystal conducts best", "lowest_plasmon_eV": 12.77, "interband_onset_eV": null, "reflectance_percent": {"450 nm": 57, "550 nm": 57, "633 nm": 56, "650 nm": 57}, "permittivity_at_633_nm": {"ε1": -3.8, "ε2": 20}, "interband_ε2": {"0.5 eV": 32, "0.75 eV": 51, "1 eV": 30, "1.25 eV": 30, "1.5 eV": 22, "2 eV": 19, "3 eV": 10, "5 eV": 5.4}, "plasmonic_quality_−ε1/ε2_at_633_nm": 0.19, "colour_CIELAB": {"L*": 80, "a*": -1, "b*": 0, "C*": 1}, "sunlight_absorbed_by_an_opaque_piece_percent": 40, "daylight_through_a_10_nm_film_percent": 23, "width_of_hyperbolic_range_eV": 0.0, "absorption_of_a_small_sphere_in_water_um2_per_um3": {"400 to 700 nm": 17, "700 to 1350 nm": 5.2}, "mean_interband_ε2_from_800_to_2500_nm": 34}, "structure": {"cell": {"a": 10.496, "b": 4.382, "c": 7.226, "beta": 131.72}, "sites": [["Ca", "2a", 0, 0, 0], ["Ca", "2a", 0.1028, 0, 0.6024], ["Pd", "2a", 0.3905, 0, 0.5858], ["Ga", "2a", 0.3851, 0, 0.2047], ["Ga", "2a", 0.7062, 0, 0.0125], ["Ga", "2a", 0.7217, 0, 0.4071]], "relaxed_in": "r²SCAN", "starting_structure": "a calculated one from the Alexandria database"}, "ground_state": {"method": "r²SCAN", "program": "dft", "energy_above_hull_meV_per_atom": 0, "magnetic_order": "none"}, "notes_on_the_results": {"notes": ["The free electrons' plasma energy is 4.00 eV (4.6 along b, 4.3 perpendicular to the bc plane and 2.9 along c). The plasmon is given for light polarised in the direction in which the crystal conducts best. That polarisation's ε₁ first rises through zero at 0.59 eV, but with an ε₂ of 40 that is too damped to count as a plasmon. The lowest zero that is sharp, or has little loss, is the plasmon at 12.77 eV.", "Up to 8 eV, the mean ε₂ of the transitions between bands has a local peak of 52 at 0.7 eV. For light polarised in the direction in which the crystal conducts best, the ε₂ of the transitions between bands is already over 1 at 0.3 eV, the lowest energy that is looked at, so no onset is given. A clear window, in which it stays under 1 just above the plasmon, is looked for only where the plasmon lies under 5 eV.", "At 633 nm, by axis, ε is −6.7 + 24i at 15° from c, −4.8 + 22i along b and 0.17 + 14i at 56° from a. Depending on the polarisation, the reflectance runs from 47 to 62%, a contrast of 15 points.", "The absorption of a small sphere of it in water has no strong, clear peak between 0.5 and 5 eV, but rises to 94 μm² per μm³ by 5 eV. The sphere's plasmon needs ε₁ near −3.5 and a small ε₂.", "From 0.93 eV to 1.74 eV, ε₁ is negative for one polarisation and positive for another, and that is the widest of several such stretches. But to count as hyperbolic it has to be larger in size than ε₂ in both, and no such range is 0.05 eV wide. Within that stretch it comes nearest at 1.32 eV, where ε is −12 + 27i at 57° from a and 13 + 29i at 16° from c."]}, "run_times": {"this_property": ["r²SCAN single point with independent-particle optics (6 atoms, 500 k-points, 51 empty bands): 63 min on 4 vCPUs (AMD EPYC)."]}}